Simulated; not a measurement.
{"formula": "Eu2MgVO6", "space_group": "C2/m", "property": "relaxed structure and formation energy", "method": {"name": "r²SCAN", "program": "dft", "known_error": "On oxides and halides in our tests, it missed measured formation enthalpies by 0.07 eV per atom and volumes by 1% on average. Its competing phases and elements may have used any of our builds. Put on one zero, their energies agreed within 0.13 meV per atom in nine of ten, but about one magnetic run in fifty ended in another state."}, "notes": ["A learned potential took the relaxation's first steps, and DFT finished it. No distortion of lower symmetry was looked for, except any that an order of spins or orbitals brings, so the crystal may be unstable against one.", "The hull is built from a list of measured and predicted phases of these elements, in the same method. Most of those were relaxed by a learned potential and then loosely by DFT, which in a few left the potential's cell as it was.", "In our tests the cohesive energies of 22 transition metals missed by 0.4 eV per atom on average, and a compound carries its elements' errors in proportion.", "A label such as O1 counts that element's sites, in the structure's order.", "r²SCAN can make the volume of a compound of divalent Eu 5% too small. It also binds trivalent Eu too weakly, by about 0.6 eV for each Eu atom beyond its usual error, in our test against measurement.", "r²SCAN can choose the wrong magnetic order in a metal."], "caution": "Some of these results are doubtful; see the notes after them.", "values": {"formation_energy_eV_per_atom": -3.076, "energy_above_hull_meV_per_atom": 39, "cohesive_energy_eV_per_atom": 5.86, "band_gap_eV": 0.0, "states_at_fermi_level_per_eV_per_atom": 0.94, "unenhanced_sommerfeld_coefficient_mJ_per_K2_per_mol_of_atoms": 2.22, "density_g_per_cm3": 6.94, "volume_Å3_per_atom": 11.37, "magnetic_order": "ferromagnetic", "kind_of_order_is_decided_in_this_method": true, "net_moment_μB_per_formula_unit": 13.0, "dimensions_of_bonding": 3, "is_polar": false, "nearest_neighbours_Å": {"V–O": 1.87, "Mg–O": 2.03, "Eu–O": 2.38}, "neighbours": {"Eu": "11 O at 2.38 to 3.00 Å [1 more O at 3.12 Å]", "Mg": "6 O (4 at 2.03 and 2 at 2.04 Å) [MgO₆ octahedron, angles 87 to 93°]", "V": "6 O (2 at 1.87 and 4 at 1.88 Å) [VO₆ octahedron]", "O1": "1 V at 1.87 Å, 1 Mg at 2.04 Å and 3 Eu (1 at 2.38 and 2 at 2.75 Å)", "O2": "1 V at 1.88 Å, 1 Mg at 2.03 Å and 4 Eu (2 at 2.46 to 2.48 and 2 at 2.95 to 3.00 Å)"}, "shortest_distances_of_other_pairs_Å": {"Eu–V": 3.29, "Eu–Mg": 3.32, "Eu–Eu": 3.79, "Mg–V": 3.82}, "lowest_mixture_of_other_formulas": [{"formula": "Eu2VO5", "space_group": "C2/c", "share_of_atoms": 0.8, "formation_energy_eV_per_atom": -3.15, "structure_is_by_analogy": true}, {"formula": "MgO", "space_group": "Fm-3m", "share_of_atoms": 0.2, "formation_energy_eV_per_atom": -2.973, "structure_is_from": "the Materials Project"}], "energy_above_that_mixture_meV_per_atom": 39}, "structure": {"cell": {"a": 9.371, "b": 5.417, "c": 5.494, "beta": 125.37}, "sites": [["Eu", "4i", 0.2493, 0, 0.7403], ["Mg", "2a", 0, 0, 0], ["V", "2d", 0, 0.5, 0.5], ["O", "4i", 0.2621, 0, 0.1853], ["O", "8j", 0.0424, 0.2577, 0.3042]], "relaxed_in": "r²SCAN", "before_relaxation": {"source": "a guess, made by putting other elements into another crystal's structure, and relaxing or resizing it with learned potentials", "space_group": "R-3", "cell": {"a": 5.485, "c": 13.109}, "sites": [["Eu", "6c", 0, 0, 0.251], ["Mg", "3a", 0, 0, 0], ["V", "3b", 0, 0, 0.5], ["O", "18f", 0.0156, 0.441, 0.248]]}}, "notes_on_the_results": {"notes": ["The states at the Fermi level are averaged over about 0.1 eV. Its bands overlap so little that this average may be what gives it most of them, so they and the Sommerfeld coefficient are only rough.", "The crystal's relaxation began in space group R-3 with 10 atoms in the primitive cell, and didn't keep that symmetry.", "Through its 11 O, Eu shares faces with 4 Eu, 3 Mg and 3 V, edges with 2 Eu, 1 Mg and 1 V, and corners with 10 Eu. Through its 6 O, Mg shares faces with 6 Eu, edges with 2 Eu, and corners with 6 V. Through its 6 O, V shares faces with 6 Eu, edges with 2 Eu, and corners with 6 Mg.", "The formation energy is relative to distorted bcc Eu (antiferromagnetic in r²SCAN), hcp Mg, bcc V and O₂ molecules.", "Another structure of this formula, one built by analogy with a form of La₂MgVO₆, in space group R-3, lies 5 meV per atom above the crystal, which counts as a tie, and has nearly the same volume.", "Its Eu has a moment of about 6 μB, which marks it as trivalent, or nearly so. The real trivalent ion has no moment in its ground state, since its orbital moment, which is left out here, cancels its spin. r²SCAN also puts its one empty majority-spin 4f level at or just above the Fermi level, which closes any real gap or makes it far too narrow.", "The starting structure's symmetry leaves electrons in a partly filled degenerate level, so strains that split it were tried too, and led to this state.", "It has no gap, as the valence and conduction bands overlap, by at least 0.17 eV. r²SCAN puts europium's filled 4f states too high, which often closes a gap, and then makes its magnetic order unreliable. In that functional the crystal's electrons nearly fill whole bands, so the real one may well be a semiconductor."]}, "run_times": {"relaxation_and_ground_state": ["The learned potential PET-OMat, first guess at the structure, which DFT may not use (10 atoms): 9 s on 4 vCPUs (AMD EPYC).", "r²SCAN single point, 11 runs (spin-polarised): from 10 s (10 atoms, 80 k-points) to 32 s (10 atoms, 5×5×5 k-mesh, light settings) on 4 vCPUs, summing to 3.3 min.", "r²SCAN single point, 19 runs (spin-polarised): from 6 s (10 atoms, 180 k-points, light settings) to 67 s (20 atoms, 500 k-points) on 16 vCPUs (AMD EPYC), summing to 7.0 min.", "r²SCAN relaxation, 4 runs (spin-polarised): from 14 s (10 atoms, 7×7×7 k-mesh, 7 steps) to 58 s (20 atoms, 180 k-points, 6 steps) on 16 vCPUs (AMD EPYC), summing to 2.5 min.", "r²SCAN single point with band energies, 3 runs (10 atoms, 9×9×9 k-mesh, spin-polarised): from 31 s (bands at 14 k-points) to 38 s (bands at 434 k-points) on 16 vCPUs (AMD EPYC), summing to 1.7 min.", "Together these used 3.2 vCPU-hours."]}}